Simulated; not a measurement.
{"formula": "Nb4Ge2C", "space_group": "Pbam", "property": "plasma frequency and Fermi velocity", "method": {"name": "r²SCAN", "program": "The DFT code and BoltzTraP2 26.3.1", "known_error": "In our tests on 28 metals, its plasma frequencies missed the measured ones by 13% in the median and were mostly too high, most of all in the magnets Fe and FeSn, at 1.7 and 2.6 times the measured."}, "notes": ["BoltzTraP2 interpolated the bands from 420 irreducible k-points. The sums over the Fermi surface are at 300 K, without spin–orbit coupling. The plasma frequency is Drude's, unscreened. All electrons are taken to have one mean free path λ, which isn't calculated. Correlations that make electrons heavier are left out."], "values": {"plasma_frequency_eV": 3.0, "rms_fermi_velocity_1e5_m_per_s": 3.32, "resistivity_times_mean_free_path_1e-16_ohm_m2": 21.6, "lowest_plasma_frequency_eV": 2.6, "highest_plasma_frequency_eV": 3.56, "resistivity_times_mean_free_path_along_best_axis_1e-16_ohm_m2": 18.5, "resistivity_times_mean_free_path_along_worst_axis_1e-16_ohm_m2": 25.7}, "structure": {"cell": {"a": 6.916, "b": 9.853, "c": 3.274}, "sites": [["Nb", "4g", 0.1854, 0.0749, 0], ["Nb", "4h", 0.1332, 0.8005, 0.5], ["Ge", "4g", 0.0717, 0.3578, 0], ["C", "2b", 0, 0, 0.5]], "relaxed_in": "r²SCAN", "starting_structure": "a calculated one from the Alexandria database"}, "ground_state": {"method": "r²SCAN", "program": "dft", "energy_above_hull_meV_per_atom": 106, "magnetic_order": "none"}, "notes_on_the_results": {"notes": ["The plasma frequency is 3.56 eV along b, 2.74 along c and 2.60 along a, with a root mean square of 3.00. On their own k-mesh, these sums have 0.50 states per eV and atom at the Fermi level.", "The resistivity times λ is 18.5 × 10⁻¹⁶ Ω m² along b, 21.6 along c and 25.7 along a, with a harmonic mean of 21.6."]}, "run_times": {"this_property": ["r²SCAN single point with band energies, 5 runs (14 atoms, 192 k-points): from 13 s (bands at 72 k-points) to 35 s (bands at 420 k-points) on 16 vCPUs, summing to 1.9 min.", "BoltzTraP2, band interpolation and Boltzmann transport, 3 runs (14 atoms): from 3 s (10 bands, 168 irreducible k-points) to 4 s (10 bands, 420 irreducible k-points) on 4 vCPUs (Intel Xeon), summing to 11 s.", "Together these used 32 vCPU-minutes."]}}